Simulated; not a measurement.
{"formula": "Ca3Sc2HfAs6", "space_group": "C2/m", "property": "relaxed structure and formation energy", "method": {"name": "r²SCAN", "program": "dft", "known_error": "On compounds other than oxides and halides in our tests, it missed measured formation enthalpies by 0.06 eV per atom and volumes by 1.6% on average. Its competing phases and elements may have used any of our builds. Put on one zero, their energies agreed within 0.13 meV per atom in nine of ten, but about one magnetic run in fifty ended in another state."}, "notes": ["A learned potential took the relaxation's first steps, and DFT finished it. No distortion of lower symmetry was looked for, except any that an order of spins or orbitals brings, so the crystal may be unstable against one.", "The values with spin–orbit coupling rest on a further run, with no atom moved. All the others leave it out.", "The hull is built from a list of measured and predicted phases of these elements, in the same method. Most of those were relaxed by a learned potential and then loosely by DFT, which in a few left the potential's cell as it was.", "In our tests the cohesive energies of 22 transition metals missed by 0.4 eV per atom on average, and a compound carries its elements' errors in proportion.", "The states at the Fermi level are averaged over about 0.1 eV.", "A label such as Ca1 counts that element's sites, in the structure's order.", "Our list of phases has no other structure of this formula, so none was compared."], "structure": {"cell": {"a": 6.888, "b": 11.917, "c": 7.144, "beta": 108.72}, "sites": [["Ca", "2a", 0, 0, 0], ["Ca", "4g", 0, 0.3321, 0], ["Sc", "4h", 0, 0.1665, 0.5], ["Hf", "2d", 0, 0.5, 0.5], ["As", "4i", 0.245, 0, 0.7227], ["As", "8j", 0.2388, 0.3353, 0.7225]], "relaxed_in": "r²SCAN", "before_relaxation": {"source": "a calculated one from the Alexandria database", "space_group": "C2/m", "cell": {"a": 6.903, "b": 11.945, "c": 7.18, "beta": 108.62}, "sites": [["Ca", "2a", 0, 0, 0], ["Ca", "4g", 0, 0.3322, 0], ["Sc", "4h", 0, 0.1664, 0.5], ["Hf", "2d", 0, 0.5, 0.5], ["As", "4i", 0.2445, 0, 0.7226], ["As", "8j", 0.239, 0.335, 0.7222]]}}, "values": {"formation_energy_eV_per_atom": -1.349, "energy_above_hull_meV_per_atom": 64, "cohesive_energy_eV_per_atom": 4.51, "band_gap_eV": 0.0, "states_at_fermi_level_per_eV_per_atom": 0.35, "unenhanced_sommerfeld_coefficient_mJ_per_K2_per_mol_of_atoms": 0.82, "density_g_per_cm3": 5.01, "volume_Å3_per_atom": 23.15, "magnetic_order": "none", "formation_energy_with_spin_orbit_eV_per_atom": -1.351, "band_gap_with_spin_orbit_eV": 0.0, "states_at_fermi_level_with_spin_orbit_per_eV_per_atom": 0.36, "dimensions_of_bonding": 3, "is_polar": false, "nearest_neighbours_Å": {"Hf–As": 2.72, "Sc–As": 2.76, "Ca–As": 2.96}, "neighbours": {"Ca1": "6 As (4 at 2.96 and 2 at 2.99 Å) [CaAs₆ octahedron, angles 83 to 97°]", "Ca2": "6 As (4 at 2.96 and 2 at 2.98 Å) [CaAs₆ octahedron, angles 83 to 96°]", "Sc": "6 As at 2.76 Å [ScAs₆ octahedron, angles 86 to 93°]", "Hf": "6 As at 2.72 Å [HfAs₆ octahedron]", "As1": "1 Hf at 2.72 Å, 2 Sc at 2.76 Å and 3 Ca (2 at 2.96 and 1 at 2.99 Å)", "As2": "1 Hf at 2.72 Å, 2 Sc at 2.76 Å and 3 Ca (2 at 2.96 and 1 at 2.98 Å)"}, "shortest_distances_of_other_pairs_Å": {"Ca–Ca": 3.96, "Sc–Sc": 3.97, "Sc–Hf": 3.97}, "lowest_mixture_of_other_formulas": [{"formula": "CaAs", "space_group": "P-62m", "share_of_atoms": 0.333, "formation_energy_eV_per_atom": -1.288, "structure_is_from": "the Materials Project"}, {"formula": "ScAs", "space_group": "Fm-3m", "share_of_atoms": 0.333, "formation_energy_eV_per_atom": -1.593, "structure_is_from": "the Materials Project"}, {"formula": "CaHfAs2", "space_group": "R-3m", "share_of_atoms": 0.333, "formation_energy_eV_per_atom": -1.358, "structure_is_from": "Alexandria"}], "energy_above_that_mixture_meV_per_atom": 64}, "notes_on_the_results": {"notes": ["Through its 6 As, each Ca shares edges with 6 Ca, 4 Sc and 2 Hf, and corners with 4 Sc and 2 Hf. Through its 6 As, Sc shares edges with 6 Ca, 3 Sc and 3 Hf, and corners with 6 Ca. Through its 6 As, Hf shares edges with 6 Ca and 6 Sc, and corners with 6 Ca.", "The formation energy is relative to fcc Ca, hcp Sc (ferromagnetic in r²SCAN, unlike the real metal; the moments lower that metal by about 40 meV per Sc atom), hcp Hf and black As (not its usual form).", "No moments survive from a start with parallel spins."]}, "run_times": {"relaxation_and_ground_state": ["The learned potential PET-MAD, first guess at the structure, which DFT may not use (12 atoms): 18 s on 4 vCPUs (AMD EPYC).", "r²SCAN single point, 2 runs (12 atoms): 19 s (32 k-points, spin-polarised) and 19 s (5×5×5 k-mesh, light settings) on 4 vCPUs (AMD EPYC).", "r²SCAN single point, 2 runs (12 atoms): 12 s (5×5×5 k-mesh, spin-polarised, light settings) and 16 s (7×7×7 k-mesh) on 16 vCPUs (AMD EPYC).", "r²SCAN relaxation (12 atoms, 160 k-points, 4 steps): 18 s on 16 vCPUs (AMD EPYC).", "r²SCAN single point with band energies (12 atoms, 180 k-points, bands at 222 k-points): 35 s on 16 vCPUs (AMD EPYC).", "r²SCAN single point with density of states (12 atoms, 84 k-points, 672-point k-mesh for the density of states): 23 s on 16 vCPUs (AMD EPYC).", "r²SCAN+SOC single point with density of states (12 atoms, 84 k-points, 672-point k-mesh for the density of states): 87 s on 16 vCPUs (AMD EPYC).", "Together these used 55 vCPU-minutes."]}}